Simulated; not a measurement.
{"formula": "Sc2CBi", "space_group": "P6_3/mmc", "property": "electric field gradients and quadrupole couplings", "method": {"name": "r²SCAN", "program": "dft", "known_error": "In our tests on 74 crystals, 83 quadrupole couplings of various elements lay typically 10% from the measured ones, and within 25% four times in five, though small ones can be far off."}, "notes": ["The gradients are for atoms at rest. Vzz is the tensor's principal value of largest size. A coupling is the size of eQVzz/h, for the isotope's tabulated quadrupole moment Q (Stone, IAEA, INDC(NDS)-0833, 2021, and for Bi arXiv:2503.19488). The gradients are calculated with harder PAW data than usual, which can change the gradients at elements other than Bi by about a tenth.", "Spin–orbit coupling is left out, which can move the gradients at and beside Bi. In our tests it moved some heavy elements' by next to nothing, and Bi's in Bi₂Se₃ by over half."], "caution": "Some of these results are doubtful; see the notes after them.", "values": {"sites": {"Sc": {"Vzz_1e21_V_per_m2": 1.59, "asymmetry": 0.0, "isotope": "45Sc", "quadrupole_coupling_size_MHz": 8.46, "highest_NQR_line_MHz": 1.81}, "C": {"Vzz_1e21_V_per_m2": 0.49, "asymmetry": 0.0}, "Bi": {"Vzz_1e21_V_per_m2": -79.3, "asymmetry": 0.0, "Vzz_axis": "along c", "isotope": "209Bi", "quadrupole_coupling_size_MHz": 809, "highest_NQR_line_MHz": 135}}}, "structure": {"cell": {"a": 3.453, "c": 14.57}, "sites": [["Sc", "4f", "1/3", "2/3", 0.5808], ["C", "2a", 0, 0, 0], ["Bi", "2c", "1/3", "2/3", 0.25]], "relaxed_in": "r²SCAN", "starting_structure": "a calculated one, made by putting other elements into a structure from the Materials Project or the Crystallography Open Database and relaxing it with the learned potential PET-OMat"}, "ground_state": {"method": "r²SCAN", "program": "dft", "energy_above_hull_meV_per_atom": 0, "magnetic_order": "none"}, "notes_on_the_results": {"notes": ["By Löwdin's projections, Bi's p orbital along the axis of Vzz holds 1.46 electrons, and the two across it 1.08 each on average. These counts move charge from anions to cations, so they compare only between sites with like neighbours, and to about 0.03 electron. In our tests such counts followed large changes of a gradient, but not always those of about 10%.", "At Sc and C, a coarser mesh of k-points may change the gradient by up to a quarter, or by 0.04 × 10²¹ V/m² where it is small."]}, "run_times": {"this_property": ["r²SCAN single point with electric field gradients (8 atoms, 3,456 k-points, 800 eV cutoff): 25 s on 16 vCPUs (AMD EPYC).", "r²SCAN single point with electric field gradients (8 atoms, 1,620 k-points, 800 eV cutoff): 36 s on 4 vCPUs (AMD EPYC).", "r²SCAN single point (8 atoms, 784 k-points): 15 s on 4 vCPUs (AMD EPYC).", "Together these used 10 vCPU-minutes."]}}